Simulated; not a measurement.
{"formula": "Mn3ZnN", "space_group": "Pm-3m", "property": "phonon-limited electrical resistivity", "method": {"name": "An attempt at harmonic phonons and their coupling to each spin's electrons by linear response in PBEsol, without spin–orbit coupling, and then at the Boltzmann equation with the spins held as they came out, whose result our own script scales to the converged plasma energies", "program": "dft"}, "notes": ["Magnons and disorder of the spins are left out. They add to the resistivity and mix the two spins' currents, the more so the nearer the ordering temperature is, which isn't calculated here.", "These numbers are for spins that are held in order, which can itself make directions differ. If the real crystal orders only below 300 K, or not at all, then at 300 K its current isn't polarised, and any disordered moments may scatter more than the phonons do.", "It's in PBEsol since the DFT code's linear response in r²SCAN doesn't take magnets.", "The remaining notes are on the crystal's structure and ground state.", "r²SCAN can give a metal moments that are too large, or that the real one lacks, and can choose the wrong order.", "r²SCAN's large moments on Mn made several metals' volumes over 5% too large in our tests."], "caution": "Some of these results are doubtful; see the notes after them.", "values": {"resistivity_300K_microohm_cm": null}, "structure": {"cell": {"a": 3.942}, "sites": [["Mn", "3c", 0, 0.5, 0.5], ["Zn", "1a", 0, 0, 0], ["N", "1b", 0.5, 0.5, 0.5]], "relaxed_in": "r²SCAN", "starting_structure": "a measured one from the Crystallography Open Database"}, "measured": ["The measured Néel temperature is 183 K (Fruchart et al., Le Journal de Physique Colloques, 1971)."], "ground_state": {"method": "r²SCAN", "program": "dft", "energy_above_hull_meV_per_atom": 0, "magnetic_order": "antiferromagnetic"}, "notes_on_the_results": {"notes": ["No value is given. PBEsol loses or turns 55% of its moments, so the response would be of another state than the ground state's. Either state may be the real one.", "The run's numbers follow all the same. They may be far off.", "The DFT code relaxed the crystal again in PBEsol, starting from the ground state's magnetic order, where its volume is 14.6% smaller. The moments within its atoms' spheres are 55% below the ground state's. Linear response gave its harmonic phonons and their coupling to each spin's electrons, on a mesh that stands for a supercell 15 Å wide.", "With the spins held as they came out, the Boltzmann equation gives a perfect crystal 204 μΩ cm from phonons at 300 K, as the inverse of its mean conductivity. Its principal values are 194, 194 and 227. The mean free path, weighted by the current, is 0.999 nm. That is so short that a real crystal's resistivity would begin to saturate.", "Carriers, in PBEsol: those of each spin have a plasma energy of 1.51 eV and 0.41 states per eV per atom, with λ = 1.00 and λ_tr = 0.98. λ_tr counts each collision by how much it turns the current.", "The two spins conduct alike along every direction, so the current isn't polarised.", "By Drude's formula, the resistivity is scaled from the plasma energies on the Fermi surface's mesh to the converged ones. On half as many points along each axis of that mesh, it differs by up to 7%. For any spin that carries much of the current, the full mesh's density of states is within 3% of the converged one. The phonons' own mesh wasn't refined. At q = (0.38, 0.13, 0.13) and q = (−0.12, 0.12, 0.12) in the reciprocal axes of the cell that is given, where a distortion would double the magnetic cell, the phonons are merely interpolated, so an instability there could be missed.", "The remaining notes are on the crystal's structure and ground state.", "In its magnetic order, a distortion strains the crystal by up to 1.1% and shifts atoms by up to 0.04 Å, which is averaged out in the structure that is given."], "on_the_method": {"known_error": "It leaves out magnons and disorder of the spins, and in our tests it gave 0.24 to 0.79 times the measured resistivities of seven magnets that are ordered at 300 K, and Fe's current a polarisation of 21%, against 77% measured in a film (arXiv:2412.20531). Those runs had passed the checks that this one failed."}}, "run_times": {"this_property": ["PBEsol single point (20 atoms, 32 k-points, spin-polarised): 10 s on 4 vCPUs (AMD EPYC).", "PBEsol single point (20 atoms, 500 k-points, spin-polarised): 16 s on 16 vCPUs (AMD EPYC).", "PBEsol relaxation (20 atoms, 200 k-points, spin-polarised, 7 steps): 17 s on 16 vCPUs (AMD EPYC).", "PBEsol DFPT electron–phonon coupling with its ground state and Boltzmann resistivity (20 atoms, 128 k-points, 16-point q-mesh, 3,456-point fine k- and q-mesh, spin-polarised): 8.0 h on 60 vCPUs (Intel Xeon).", "Together these used 481 vCPU-hours."]}}